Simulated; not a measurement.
{"formula": "KMoO3F", "space_group": "P2_1/m", "property": "relaxed structure and formation energy", "method": {"name": "r²SCAN", "program": "our DFT code", "known_error": "On oxides and halides in our tests, it missed measured formation enthalpies by 0.07 eV per atom and volumes by 1% on average. Its competing phases and elements may have used any of our builds. Put on one zero, their energies agreed within 0.13 meV per atom in nine of ten, but about one magnetic run in fifty ended in another state."}, "notes": ["A learned potential took the relaxation's first steps, and DFT finished it. No distortion of lower symmetry was looked for, except any that an order of spins or orbitals brings, so the crystal may be unstable against one.", "The hull is built from a list of measured and predicted phases of these elements, in the same method. Most of those were relaxed by a learned potential and then loosely by DFT, which in a few left the potential's cell as it was.", "In our tests the cohesive energies of 22 transition metals missed by 0.4 eV per atom on average, and a compound carries its elements' errors in proportion.", "A label such as O1 counts that element's sites, in the structure's order.", "The formation energy is relative to bcc K, bcc Mo, O₂ molecules and F₂ molecules.", "Our list of phases has no other structure of this formula, so none was compared.", "In a wide-gap oxide of Ti, V, Nb, Ta, Mo or W, the gap in r²SCAN is typically 0 to 15% below the measured edge of absorption, by our tests."], "structure": {"cell": {"a": 6.854, "b": 3.733, "c": 7.761, "beta": 106.29}, "sites": [["K", "2e", 0.084, 0.25, 0.242], ["Mo", "2e", 0.3993, 0.25, 0.8091], ["O", "2e", 0.2121, 0.25, 0.6103], ["O", "2e", 0.5843, 0.25, 0.1135], ["O", "2e", 0.6174, 0.25, 0.7421], ["F", "2e", 0.1685, 0.25, 0.9363]], "relaxed_in": "r²SCAN", "before_relaxation": {"source": "a guess, made by putting other elements into another crystal's structure, and relaxing or resizing it with learned potentials", "space_group": "P2_1/m", "cell": {"a": 6.901, "b": 3.724, "c": 7.853, "beta": 108.25}, "sites": [["K", "2e", 0.0952, 0.25, 0.242], ["Mo", "2e", 0.3918, 0.25, 0.8084], ["O", "2e", 0.1997, 0.25, 0.6082], ["O", "2e", 0.5874, 0.25, 0.1128], ["O", "2e", 0.6071, 0.25, 0.7431], ["F", "2e", 0.1666, 0.25, 0.9331]]}}, "values": {"formation_energy_eV_per_atom": -2.422, "energy_above_hull_meV_per_atom": 6, "cohesive_energy_eV_per_atom": 5.07, "band_gap_eV": 3.62, "gap_is_direct": false, "least_direct_gap_eV": 3.63, "density_g_per_cm3": 3.52, "volume_Å3_per_atom": 15.88, "magnetic_order": "none", "dimensions_of_bonding": 3, "is_polar": false, "nearest_neighbours_Å": {"Mo–O": 1.71, "Mo–F": 2.09, "K–F": 2.6}, "neighbours": {"K": "3 F (1 at 2.60 and 2 at 2.66 Å) and 6 O (3 at 2.74 to 2.75 and 3 at 3.20 to 3.29 Å) [1 more O at 3.83 Å]", "Mo": "5 O (2 at 1.71 to 1.72, 2 at 1.95 and 1 at 2.35 Å, the nearest two 103° apart) and 1 F at 2.09 Å [MoO₅F octahedron, uneven bonds, angles 74 to 104°]", "O1": "1 Mo at 1.71 Å and 3 K (1 at 2.74 and 2 at 3.20 Å)", "O2": "3 Mo (2 at 1.95 and 1 at 2.35 Å, the nearest two 146° apart)", "O3": "1 Mo at 1.72 Å and 2 K at 2.75 Å", "F": "1 Mo at 2.09 Å and 3 K (1 at 2.60 and 2 at 2.66 Å)"}, "shortest_distances_of_other_pairs_Å": {"Mo–Mo": 3.45, "K–Mo": 3.72, "K–K": 3.73}, "lowest_mixture_of_other_formulas": [{"formula": "K2Mo4O13", "space_group": "Pbca", "share_of_atoms": 0.396, "formation_energy_eV_per_atom": -2.191, "structure_is_from": "the Materials Project"}, {"formula": "K2MoO2F4", "space_group": "Ama2", "share_of_atoms": 0.375, "formation_energy_eV_per_atom": -2.785, "structure_is_by_analogy": true}, {"formula": "K2Mo2O7", "space_group": "P-1", "share_of_atoms": 0.229, "formation_energy_eV_per_atom": -2.25, "structure_is_from": "the Materials Project"}], "energy_above_that_mixture_meV_per_atom": 6}, "repeats": [{"of": "relaxation and ground state", "report": ["VASP relaxed KMoO₃F again in r²SCAN, from our DFT code's structure but with its own starting spins, with VASP's own PAW files and energies of the elements. Our DFT code's values are in brackets.", "It has space group P2_1/m, with a = 6.848 Å (6.854 Å), b = 3.734 Å (3.733 Å), c = 7.756 Å (7.761 Å), β = 106.28° (106.29°), and no atom shifted by more than 0.005 Å within the cell.", "Formation energy: −2.433 eV per atom (−2.422).", "Volume: 15.87 Å³ per atom (15.88).", "Gap: 3.60 eV (3.62)."], "run_times": {"this_calculation": ["The learned potential PET-OMat, finite-difference Hessian to precondition DFT's relaxation (12 atoms): 11 s on 4 vCPUs (AMD EPYC)."]}}], "notes_on_the_results": {"notes": ["Through its 5 O and 1 F, Mo shares edges with 2 Mo, and corners with 2 Mo (Mo–O–Mo 146°). That count leaves out K.", "The relaxed crystal is itself among the listed phases, one built by analogy with a form of NaMoO₃F.", "No moments survive from a start with parallel spins.", "The band gap is indirect, from a point near k = (0.44, 0.45, −0.04) to a point near k = (0.46, 0.38, 0.05). At their nearest, the two edges' k-points lie 0.15 Å⁻¹ apart. The least direct gap lies at a point near k = (0.5, 0.4, 0.01). Here k is in the reciprocal axes of the conventional cell."]}, "run_times": {"relaxation_and_ground_state": ["The learned potential PET-MAD, first guess at the structure, which DFT may not use (12 atoms): 17 s on 4 vCPUs (AMD EPYC).", "Our DFT code, r²SCAN single point, 2 runs (12 atoms): 21 s (50 k-points, spin-polarised) and 29 s (200 k-points) on 4 vCPUs (Intel Xeon).", "Our DFT code, r²SCAN relaxation (12 atoms, 50 k-points, 7 steps): 30 s on 4 vCPUs (Intel Xeon).", "Our DFT code, r²SCAN single point with band energies (12 atoms, 50 k-points, bands at 122 k-points): 5 s on 16 vCPUs (AMD EPYC).", "Our DFT code, r²SCAN single point with band energies, 2 runs (12 atoms, 50 k-points): 19 s (bands at 30 k-points) and 21 s (bands at 47 k-points) on 4 vCPUs (Intel Xeon).", "Together these used 10 vCPU-minutes."]}}